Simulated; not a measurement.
{"formula": "PbUO4", "space_group": "Pbcm", "property": "Seebeck coefficient against doping and temperature", "of": {"carriers": "holes"}, "method": {"name": "Boltzmann equation at a constant relaxation time, on HSE06's bands with spin–orbit coupling, as our own script fitted them to its levels and r²SCAN's", "program": "The DFT code and BoltzTraP2 26.3.1", "known_error": "In our only tests with gaps over 1 eV in r²SCAN, on three oxides and TiCoSb, whose gaps reach 2.2 eV, it fell short of all 14 measured coefficients, typically by a third. Our checks add no k-points between the lines that a note describes, so a value can occasionally be off by several times what they show, above all where many bands cross near an edge, as in a supercell."}, "notes": ["Each mass is that of one parabolic band with as many holes and the same conductivity or Seebeck coefficient.", "The values without an axis are for grains of all orientations side by side.", "While one sign of carrier conducts, the coefficient depends on how the relaxation time changes with energy, and not on its length. The second set of values has scattering in proportion to the density of states, which in doped crystals missed measurements by more, nearly always falling short, and sometimes had the wrong sign.", "The highest power factor is sought among the dopings of 10¹⁷ to 10²¹ per cm³ that give the coefficient the carriers' own sign, and leave the Fermi level within 0.5 eV of the gap.", "Doping only moves the Fermi level in the static crystal's bands, which is crude at 10²¹ per cm³. Phonon drag and polarons are left out, and whether the crystal can be so doped or so heated isn't calculated.", "The remaining notes are on the crystal's structure and ground state.", "Where empty 5f levels set the gap, that in r²SCAN can be far narrower than a hybrid functional's, and we haven't tested it against measurement.", "With spin–orbit coupling a gap in r²SCAN is usually too narrow, so it needn't be nearer the real one than the gap without."], "caution": "Some of these results are doubtful; see the notes after them.", "values": {"net_doping_per_cm3": [1e+18, 1e+19, 1e+20, 1e+21], "seebeck_coefficient_microvolt_per_K": {"300 K": [481, 286, 115, 27], "600 K": [571, 374, 186, 52], "900 K": [624, 426, 233, 76]}, "seebeck_coefficient_with_scattering_by_density_of_states_microvolt_per_K": {"300 K": [434, 240, 80, 3], "600 K": [520, 323, 138, 9], "900 K": [568, 370, 179, 21]}, "seebeck_coefficient_by_axis_microvolt_per_K": {"a": {"300 K": [482, 287, 115, 27], "600 K": [571, 374, 186, 55], "900 K": [624, 426, 234, 79]}, "b": {"300 K": [479, 284, 114, 27], "600 K": [570, 373, 185, 52], "900 K": [622, 424, 231, 72]}, "c": {"300 K": [480, 285, 117, 27], "600 K": [573, 376, 189, 50], "900 K": [626, 428, 236, 77]}}, "conductivity_over_relaxation_time_1e18_per_ohm_m_s": {"300 K": [0.031, 0.3, 2.9, 22], "600 K": [0.029, 0.29, 2.8, 20], "900 K": [0.026, 0.26, 2.5, 19]}, "conductivity_over_relaxation_time_by_axis_1e18_per_ohm_m_s": {"a": {"300 K": [0.034, 0.34, 3.3, 24], "600 K": [0.032, 0.32, 3.1, 23], "900 K": [0.029, 0.29, 2.8, 21]}, "b": {"300 K": [0.034, 0.34, 3.3, 23], "600 K": [0.032, 0.32, 3.1, 22], "900 K": [0.029, 0.29, 2.8, 20]}, "c": {"300 K": [0.023, 0.23, 2.2, 18], "600 K": [0.022, 0.22, 2.1, 16], "900 K": [0.02, 0.2, 2.0, 15]}}, "fermi_level_below_the_valence_band_top_eV": {"300 K": [-0.08, -0.02, 0.08, 0.34], "600 K": [-0.22, -0.09, 0.05, 0.33], "900 K": [-0.38, -0.2, 0.0, 0.31]}, "conductivity_mass_in_electron_masses": {"300 K": [0.92, 0.93, 0.96, 1.3], "600 K": [0.98, 0.99, 1.0, 1.4], "900 K": [1.1, 1.1, 1.1, 1.5]}, "seebeck_mass_in_electron_masses": {"300 K": [0.9, 0.91, 0.92, 0.9], "600 K": [0.91, 0.91, 0.92, 0.88], "900 K": [0.91, 0.91, 0.91, 0.88]}, "highest_power_factor_over_relaxation_time_1e10_W_per_m_K2_s": {"300 K": 3.9, "600 K": 10, "900 K": 16}, "doping_at_that_power_factor_per_cm3": {"300 K": 8e+19, "600 K": 2e+20, "900 K": 3e+20}, "seebeck_coefficient_at_that_power_factor_microvolt_per_K": {"300 K": 130, "600 K": 147, "900 K": 157}, "gap_of_these_bands_eV": 2.77}, "structure": {"cell": {"a": 5.586, "b": 7.98, "c": 8.248}, "sites": [["Pb", "4d", 0.4947, 0.2049, 0.25], ["U", "4a", 0, 0, 0], ["O", "4c", 0.8425, 0.25, 0], ["O", "4d", 0.1357, 0.0395, 0.25], ["O", "8e", 0.2963, 0.0863, 0.5782]], "relaxed_in": "r²SCAN", "starting_structure": "a calculated one from the Materials Project"}, "ground_state": {"method": "r²SCAN", "program": "dft", "energy_above_hull_meV_per_atom": 0, "magnetic_order": "none"}, "notes_on_the_results": {"notes": ["Those differ slightly, which adds to the error of any difference between the runs, and can by itself fail a check.", "The bands are r²SCAN's, corrected by a fit to HSE06's own levels at 36 k-points. Near the edges the fit misses a point that is left out of it by about 7 meV, on average.", "The bands have a gap of 2.77 eV, against a gap of 1.38 eV in r²SCAN with spin–orbit coupling. HSE06 places f bands only roughly, so these results would be unreliable if the narrow f bands of U lay near a band edge, which this calculation doesn't tell.", "Within 0.3 eV of their top, the valence bands have maxima at the zone-boundary point k = (0.5, 0, 0) (one valley). Here k is in the reciprocal axes of the conventional cell. Valleys with a barrier of under 15 meV between them count as one. Where two bands cross, the interpolation can make the crossing look like a valley.", "The sums count the calculated bands' states within 1.2 eV of the band edges, with BoltzTraP2's limit on the Fermi function's argument (fd._FD_XMAX) set to 60. For the second set, our script finds the mean squared velocity at each energy in bins of 0.005 meV, on up to eight randomly shifted k-meshes.", "BoltzTraP2 interpolated the bands from 280 k-points that symmetry leaves distinct, and misses further points near the edges by about 1 meV. The crystal's lattice planes lie up to 8.2 Å apart, so each k-point near a band edge was put on a line of 12 across the zone, at right angles to those planes. As a check, the sums were repeated with lines of half as many, and with a Fourier series that is smoother from one line to the next, each time with other random shifts. That changes the given tables of Seebeck coefficients and conductivities by 4% or less, with a coefficient's size taken as at least 86 μV/K and at most 500."]}, "run_times": {"this_property": ["r²SCAN+SOC single point with band energies, 5 runs (24 atoms, 24 k-points): from 11 s (bands at 6 k-points) to 58 s (bands at 44 k-points) on 16 vCPUs, summing to 2.1 min.", "Gaussian-process model of a hybrid's correction to the bands, 3 runs: 1 to 2 s each on 4 vCPUs (AMD EPYC), summing to 4 s.", "HSE06+SOC single point with band energies, 4 runs (24 atoms, 12 k-points, light settings): from 7.9 min (bands at 6 k-points) to 26 min (bands at 9 k-points) on 32 vCPUs (Intel Xeon), summing to 64 min.", "r²SCAN+SOC single point with band energies, 4 runs (24 atoms, 24 k-points): from 5.0 min to 17 min (both of those: bands at 52 k-points) on 16 vCPUs (Intel Xeon), summing to 45 min.", "BoltzTraP2, band interpolation and Boltzmann transport, 3 runs (24 atoms, 21 bands): from 13 s to 17 s (both of those: 280 irreducible k-points) on 4 vCPUs (AMD EPYC), summing to 45 s.", "BoltzTraP2, band interpolation and search for valleys (24 atoms, 21 bands, 79 irreducible k-points): 2 s on 4 vCPUs (AMD EPYC).", "Together these used 47 vCPU-hours."]}}